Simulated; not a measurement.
{"formula": "C11H7ClO3", "space_group": "P-1", "property": "band gap", "method": {"name": "HSE06, without phonons or spin–orbit coupling, but for the values that name the coupling", "program": "dft", "known_error": ""}, "notes": ["Coordinates of k are in the reciprocal axes of the conventional cell."], "structure": {"cell": {"a": 3.739, "b": 5.994, "c": 19.828, "alpha": 82.17, "beta": 87.91, "gamma": 86.17}, "sites": [["C", "2i", 0.0158, 0.4434, 0.4007], ["C", "2i", 0.0672, 0.6028, 0.2772], ["C", "2i", 0.1176, 0.6236, 0.345], ["C", "2i", 0.1622, 0.7737, 0.2265], ["C", "2i", 0.1697, 0.9052, 0.1105], ["C", "2i", 0.2645, 0.8218, 0.3595], ["C", "2i", 0.3159, 0.9668, 0.241], ["C", "2i", 0.3264, 0.0984, 0.1187], ["C", "2i", 0.365, 0.9892, 0.3091], ["C", "2i", 0.3943, 0.2645, 0.059], ["C", "2i", 0.4264, 0.1396, 0.1858], ["H", "2i", 0.054, 0.5424, 0.7373], ["H", "2i", 0.1058, 0.6926, 0.6197], ["H", "2i", 0.0924, 0.8659, 0.0615], ["H", "2i", 0.171, 0.4882, 0.5626], ["H", "2i", 0.249, 0.3706, 0.4295], ["H", "2i", 0.4836, 0.1389, 0.3207], ["H", "2i", 0.4561, 0.5913, 0.9312], ["O", "2i", 0.0935, 0.7445, 0.1608], ["O", "2i", 0.2939, 0.2502, 0.0019], ["O", "2i", 0.408, 0.6981, 0.8037], ["Cl", "2i", 0.3227, 0.8579, 0.4438]], "relaxed_in": "r²SCAN+rVV10", "starting_structure": "a measured one from the Crystallography Open Database"}, "values": {"band_gap_eV": 3.87, "gap_type": "indirect, but nearly direct", "valence_top_at": "zone-boundary point k = (0, 0.5, 0)", "conduction_bottom_at": "Γ", "least_direct_gap_eV": 3.9, "least_direct_gap_at": "Γ", "band_gap_with_spin_orbit_eV": 3.87}, "ground_state": {"method": "r²SCAN+rVV10", "program": "dft", "energy_above_hull_meV_per_atom": 288, "band_gap_eV": 2.6, "magnetic_order": "none"}, "notes_on_the_results": {"notes": ["Spin–orbit coupling doesn't change the gap in r²SCAN on this structure, and so is taken not to change HSE06's."]}, "run_times": {"this_property": ["HSE06 single point with band energies (44 atoms, 24 k-points, bands at 5 k-points): 32 s on 32 vCPUs (Intel Xeon).", "r²SCAN single point, 2 runs (44 atoms): 9 s (24 k-points) and 21 s (96 k-points) on 16 vCPUs (Intel Xeon).", "r²SCAN single point with band energies, 2 runs (44 atoms, 24 k-points): 19 s (bands at 76 k-points) and 24 s (bands at 113 k-points) on 16 vCPUs (Intel Xeon).", "r²SCAN+SOC single point with band energies (44 atoms, 24 k-points, with a search for the band edges over many further k-points): 30 s on 16 vCPUs (Intel Xeon).", "Together these used 45 vCPU-minutes.", "Of these, the runs added for a study of the band edges with spin–orbit coupling (methods run: r²SCAN, r²SCAN+SOC) used 27 vCPU-minutes.", "A calculation may also rest on runs that weren't added for it."]}}